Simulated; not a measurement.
{"formula": "Zn2O(SO4)", "space_group": "C2/m", "property": "band gap", "method": {"name": "HSE06, without phonons or spin–orbit coupling, but for the values that name the coupling", "program": "dft"}, "notes": ["Coordinates of k are in the reciprocal axes of the conventional cell."], "values": {"band_gap_eV": 5.38, "gap_type": "indirect", "valence_top_at": "zone-boundary point k = (1, 0, −0.5)", "conduction_bottom_at": "Γ", "least_direct_gap_eV": 5.45, "least_direct_gap_at": "Γ", "band_gap_with_spin_orbit_eV": 5.38}, "structure": {"cell": {"a": 9.685, "b": 6.172, "c": 7.626, "beta": 119.27}, "sites": [["Zn", "4e", 0.25, 0.25, 0], ["Zn", "4i", 0.0718, 0, 0.2184], ["S", "4i", 0.3886, 0, 0.6877], ["O", "4i", 0.1539, 0, 0.0294], ["O", "4i", 0.2811, 0, 0.4711], ["O", "4i", 0.3023, 0, 0.8028], ["O", "8j", -0.006, 0.3058, 0.7433]], "relaxed_in": "r²SCAN", "starting_structure": "a calculated one from the Open Quantum Materials Database"}, "ground_state": {"method": "r²SCAN", "program": "dft", "energy_above_hull_meV_per_atom": 14, "band_gap_eV": 3.96, "magnetic_order": "none"}, "notes_on_the_results": {"notes": ["Spin–orbit coupling doesn't change the gap in r²SCAN on this structure, and so is taken not to change HSE06's."], "on_the_method": {"known_error": "In our tests on crystals other than halides to which it gave 4 to 6 eV, HSE06 missed 14 measured band gaps by 0.4 eV on average, nearly always too narrow, and 28 edges of absorption by as much, either way."}}, "run_times": {"this_property": ["HSE06 single point with band energies (16 atoms, 36 k-points, bands at 4 k-points): 19 s on 16 vCPUs (AMD EPYC).", "r²SCAN+SOC single point with band energies (16 atoms, 48 k-points, with a search for the band edges over many further k-points): 12 s on 16 vCPUs (AMD EPYC).", "Together these used 8.3 vCPU-minutes.", "Of these, the runs added for a study of the band edges with spin–orbit coupling (methods run: r²SCAN+SOC) used 3.2 vCPU-minutes.", "A calculation may also rest on runs that weren't added for it."]}}